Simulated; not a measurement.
{"material": "P6₃/mmc Ru(0001) on P6/mmm La₁₀Si₈O₃(10-10)", "family": "joints between two conductors", "design": {"substrate": "La10Si8O3", "film": "Ru", "fit": 1}, "method": "One abrupt interface between two stoichiometric slabs in vacuum, at 0 K, with the film strained to the substrate. Indices are on the axes of each space group's standard setting. Each crystal was relaxed beforehand in r²SCAN+rVV10 in VASP. The learned potential PET-MAD ranked its faces and endings, and with D3 chose the arrangement, and but for magnetic metals and some other magnets set the film's thinning and inner displacements and each slab's far face, which DFT holds as they are. r²SCAN+rVV10 in our DFT code (PAW, 480 eV, dipole correction) relaxed up to 6 Å on each side of the interface, and the same atoms of each slab alone, for up to three pairs of endings. The values are those of the pair with the highest work of separation less the cost of its two cuts, which is the potential's less what the bare slabs gain in DFT.", "check_against_measurements": {"summary": "The works were compared with published values for 30 pairs. The 6 pairs of solid elements, whose values rest on estimated surface energies, were 0.27 J/m² off (root mean square), but the 24 of a metal on a carbide, nitride or boride, mostly measured as liquid drops and then raised by 28% (the median by which the solid metals' calculated surface energies exceed their liquids' measured surface tensions), were 1.3 J/m² too high on average, and their differences hardly beat predicting none (1.15 against 1.26 J/m²). The work functions of 41 faces, nearly all of elements, were 0.31 eV off, and 0.11 eV too low on average. Works between other compounds, and the distance, are unchecked. About a fifth of the library was added after this comparison: most of its magnets, ordered alloys and semimetals, every crystal of over 24 atoms, and those with Pr, Nd or a noble gas.", "properties": {"work of separation": {"bar": "missed, with an error in a change of 1.18 J/m², against a bar of 0.45 and 1.44 for predicting no change", "least_change_taken_as_resolved": "1.45 J/m²"}, "contact potential": {"bar": "missed, with an error in a change of 0.41 eV, against a bar of 0.30 and 0.82 for predicting no change", "least_change_taken_as_resolved": "0.45 eV"}}}, "warnings": ["Nothing tests how far the two crystals would react in time, or whether this interface could be grown. Other faces, endings or oxygen contents can give very different values."], "substrate": {"formula": "La10Si8O3", "space_group": "P6/mmm", "lattice_lengths_A": [10.943, 10.943, 4.663], "face": "(10-10)", "cells_in_the_ending": 1, "outer_planes_before_relaxing": "La₂Si₂, Si at 1.2 Å, La at 2.0 Å, La₂O₂ at 2.7 Å", "on_the_relaxed_bare_face": "each element's outermost atom lies at a depth of 0.0 Å for La, 0.0 Å for Si and 2.4 Å for O", "bare_work_function_eV": 3.0}, "film": {"formula": "Ru", "space_group": "P6_3/mmc", "lattice_lengths_A": [2.699, 2.699, 4.267], "face": "(0001)", "cells_in_the_ending": 1, "outer_planes_before_relaxing": "Ru, Ru at 2.1 Å", "note": "The lattice lengths are the unstrained crystal's, and the bare levels the strained film's.", "bare_work_function_eV": 5.13}, "fit": "8 cells of Ru(0001) on 1 of La₁₀Si₈O₃(10-10), with [1-100] along [0001], in 51.0 Å² and 90 atoms; the film is strained by +1.4% and −0.3% in the plane and −0.1% along its normal", "values": {"work_of_separation_J_per_m2": 3.39, "shortest_distance_across_A": 2.4, "contact_potential_eV": 2.13}, "standard_errors": {}, "definitions": {"work_of_separation_J_per_m2": "The energy to part the interface into two relaxed slabs, with the film still strained.", "shortest_distance_across_A": "The shortest distance between an atom of the substrate and one of the film.", "contact_potential_eV": "The film's work function less the substrate's, on the bare faces that join."}, "search": ["the learned potential PET-MAD, with D3's dispersion, relaxed 30 placings of 3 pairs of endings, and has a work of separation of 3.51 J/m² for this one", "La₁₀Si₈O₃ ends, before relaxing and in one cell of its face, in La₂Si₂, Si at 1.2 Å, La at 2.0 Å, La₂O₂ at 2.7 Å", "Ru ends, before relaxing and in one cell of its face, in Ru, Ru at 2.1 Å"], "other_endings": ["in the same DFT with La₁₀Si₈O₃ ending in La₂Si₂O, La₂Si₂ at 2.0 Å, which ranks 0.47 J/m² behind: contact potential +2.12 eV and work of separation 2.94 J/m², with a bare work function of 3.01 eV for La₁₀Si₈O₃ and Ru–Si nearest across (its joined cell's furthest atom, of O, moved 0.90 Å)", "in the same DFT with La₁₀Si₈O₃ ending in LaO, La at 0.8 Å, Si at 1.6 Å, La₂Si₂ at 2.7 Å (the cut goes through a plane of La₂O₂, and leaves it partly filled, with LaO), which ranks 1.32 J/m² behind: contact potential +2.71 eV and work of separation 2.04 J/m², with a bare work function of 2.42 eV for La₁₀Si₈O₃ and Ru–O nearest across (its joined cell's furthest atom, of La, moved 1.86 Å; less sure, for a rearranged joined cell)"], "bonding": "shortest distance across 2.40 Å (Ru–Si, the film's atom first); contacts within 1.17 times their covalent radii and 0.7 Å of both atoms' shortest: Ru–Si 11.8 per nm² at 2.40–2.51 Å, Ru–La 7.8 per nm² at 2.65–3.10 Å", "structure": {"cell_A": [[4.663, 0.0, 0.0], [0.0, 10.943, 0.0], [0.0, 0.0, 43.2]], "symbols": "La La Si Si O La La Si Si Si La La La O O La Si Si Si La La La La Si Si O La La Si Si Si La La La O O La Si Si Si La La Ru Ru Ru Ru Ru Ru Ru Ru Ru Ru Ru Ru Ru Ru Ru Ru Ru Ru Ru Ru Ru Ru Ru Ru Ru Ru Ru Ru Ru Ru Ru Ru Ru Ru Ru Ru Ru Ru Ru Ru Ru Ru Ru Ru Ru Ru Ru Ru", "substrate_atoms": 42, "positions_from_the_learned_potential_A": [[4.66, 0.0, 6.92], [2.33, 5.47, 6.69], [2.33, 2.28, 6.81], [2.33, 8.65, 6.81], [4.66, 5.47, 7.27], [0.0, 3.48, 8.74], [4.66, 7.47, 8.75], [2.33, 9.75, 8.86], [2.33, 1.18, 8.87], [2.33, 5.47, 9.94], [4.66, 10.94, 10.8], [2.33, 8.21, 11.55], [2.33, 2.74, 11.55], [0.0, 8.21, 11.55], [0.0, 2.74, 11.55], [0.0, 5.47, 12.31], [2.33, 10.94, 13.13], [2.33, 6.66, 14.23], [2.33, 4.28, 14.23], [0.0, 2.02, 14.3], [0.0, 8.92, 14.3], [0.0, 5.47, 16.29], [2.33, 0.0, 16.29], [2.33, 7.85, 16.29], [2.33, 3.09, 16.29], [0.0, 0.0, 16.29], [0.0, 8.92, 18.28], [0.0, 2.02, 18.28], [2.33, 4.28, 18.35], [2.33, 6.66, 18.35], [2.32, 0.02, 19.39], [4.66, 5.63, 20.17], [2.35, 2.58, 21.04], [2.33, 8.47, 21.07], [0.02, 2.44, 21.39], [4.66, 8.1, 20.81], [0.08, 0.2, 22.66], [2.32, 5.52, 22.23], [2.41, 1.59, 24.12], [2.41, 9.56, 24.05], [0.03, 7.36, 23.55], [0.02, 3.8, 23.54], [0.18, 8.3, 36.51], [4.07, 9.67, 34.46], [0.18, 8.3, 32.31], [4.07, 9.68, 30.19], [0.18, 8.33, 28.07], [4.07, 9.65, 25.88], [0.18, 0.1, 36.51], [4.07, 1.46, 34.46], [0.18, 0.1, 32.31], [4.07, 1.45, 30.19], [0.17, 0.1, 28.02], [4.08, 1.49, 25.88], [2.51, 9.67, 36.51], [1.74, 0.1, 34.46], [2.51, 9.67, 32.31], [1.74, 0.09, 30.17], [2.52, 9.68, 28.03], [1.69, 0.08, 25.84], [0.18, 2.83, 36.51], [4.07, 4.2, 34.46], [0.18, 2.83, 32.31], [4.08, 4.19, 30.21], [0.18, 2.8, 28.08], [4.04, 4.24, 26.11], [2.51, 1.46, 36.51], [1.74, 2.83, 34.46], [2.51, 1.46, 32.31], [1.74, 2.82, 30.2], [2.52, 1.45, 28.03], [1.74, 2.88, 26.0], [0.18, 5.57, 36.51], [4.07, 6.94, 34.46], [0.18, 5.57, 32.31], [4.08, 6.95, 30.21], [0.21, 5.57, 28.11], [4.04, 6.89, 26.09], [2.51, 4.2, 36.51], [1.74, 5.57, 34.46], [2.51, 4.2, 32.31], [1.75, 5.57, 30.23], [2.49, 4.21, 28.12], [1.75, 5.56, 25.97], [2.51, 6.94, 36.51], [1.74, 8.3, 34.46], [2.51, 6.94, 32.31], [1.74, 8.32, 30.2], [2.49, 6.93, 28.11], [1.75, 8.26, 25.97]], "relaxed_positions_A": [[4.66, 0.0, 6.92], [2.33, 5.47, 6.69], [2.33, 2.28, 6.81], [2.33, 8.65, 6.81], [4.66, 5.47, 7.27], [0.0, 3.48, 8.74], [4.66, 7.47, 8.75], [2.33, 9.75, 8.86], [2.33, 1.18, 8.87], [2.33, 5.47, 9.94], [4.66, 10.94, 10.8], [2.33, 8.21, 11.55], [2.33, 2.74, 11.55], [0.0, 8.21, 11.55], [0.0, 2.74, 11.55], [0.0, 5.47, 12.31], [2.33, 10.94, 13.13], [2.33, 6.66, 14.23], [2.33, 4.28, 14.23], [0.0, 2.02, 14.3], [0.0, 8.92, 14.3], [0.0, 5.47, 16.29], [2.33, 0.0, 16.29], [2.33, 7.85, 16.29], [2.33, 3.09, 16.29], [0.0, 0.0, 16.29], [0.0, 8.92, 18.28], [0.0, 2.02, 18.28], [2.33, 4.28, 18.35], [2.33, 6.66, 18.35], [2.32, 0.04, 19.39], [4.67, 5.5, 20.2], [2.34, 2.59, 21.07], [2.34, 8.44, 21.06], [0.0, 2.95, 20.82], [4.66, 8.03, 20.73], [0.09, 0.09, 22.87], [2.34, 5.54, 22.35], [2.4, 1.61, 24.15], [2.4, 9.5, 24.13], [0.06, 7.35, 23.63], [0.07, 3.74, 23.62], [0.16, 8.3, 36.58], [4.06, 9.66, 34.53], [0.17, 8.3, 32.38], [4.07, 9.68, 30.24], [0.17, 8.32, 28.13], [4.08, 9.67, 25.99], [0.16, 0.09, 36.58], [4.06, 1.46, 34.53], [0.17, 0.09, 32.38], [4.07, 1.44, 30.24], [0.18, 0.09, 28.07], [4.08, 1.45, 25.99], [2.5, 9.66, 36.58], [1.73, 0.09, 34.53], [2.5, 9.66, 32.38], [1.73, 0.09, 30.21], [2.52, 9.66, 28.1], [1.71, 0.08, 25.93], [0.16, 2.83, 36.58], [4.06, 4.19, 34.53], [0.17, 2.82, 32.38], [4.08, 4.18, 30.26], [0.17, 2.8, 28.13], [4.05, 4.25, 26.15], [2.5, 1.46, 36.58], [1.73, 2.83, 34.53], [2.5, 1.46, 32.38], [1.74, 2.81, 30.24], [2.52, 1.46, 28.1], [1.75, 2.88, 26.07], [0.16, 5.56, 36.58], [4.06, 6.93, 34.53], [0.17, 5.56, 32.38], [4.08, 6.94, 30.26], [0.21, 5.56, 28.18], [4.05, 6.87, 26.15], [2.5, 4.19, 36.58], [1.73, 5.56, 34.53], [2.5, 4.19, 32.38], [1.74, 5.56, 30.28], [2.5, 4.21, 28.18], [1.74, 5.56, 26.04], [2.5, 6.93, 36.58], [1.73, 8.3, 34.53], [2.5, 6.93, 32.38], [1.74, 8.31, 30.24], [2.5, 6.91, 28.18], [1.75, 8.24, 26.07]], "largest_force_eV_per_A": 0.063}, "run_times": ["structure search with the learned potential PET-MAD and D3 (90 atoms): 200 s on 16 vCPUs (AMD EPYC).", "r²SCAN+rVV10 relaxation of a slab in our DFT code, 6 runs (42 to 90 atoms): 60 to 527 s each on 16 vCPUs (AMD EPYC, Intel Xeon).", "r²SCAN+rVV10 single point of a slab in our DFT code, 6 runs (42 to 90 atoms): 40 to 411 s each on 16 vCPUs (AMD EPYC, Intel Xeon).", "r²SCAN+rVV10 relaxation of a slab in our DFT code (42 atoms): 234 s on 16 vCPUs (AMD EPYC).", "r²SCAN+rVV10 single point of a slab in our DFT code (42 atoms): 553 s on 16 vCPUs (Intel Xeon)."]}